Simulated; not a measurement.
{"formula": "Sr2La2MgTi3O12", "space_group": "P2_1/c", "property": "band gap", "method": {"name": "HSE06, without phonons or spin–orbit coupling, but for the values that name the coupling", "program": "dft", "known_error": "In our tests on 25 oxides of early transition metals to which it gave 2 to 4 eV, HSE06 missed the measured gap, mostly an edge of absorption, by 0.4 eV on average, and was usually too wide."}, "values": {"band_gap_eV": 3.29, "gap_type": "direct", "valence_top_at": "Γ", "conduction_bottom_at": "Γ", "least_direct_gap_eV": 3.29, "band_gap_with_spin_orbit_eV": 3.28}, "structure": {"cell": {"a": 15.638, "b": 5.559, "c": 5.557, "beta": 89.93}, "sites": [["Sr", "4e", 0.3773, 0.0004, 0.5061], ["La", "4e", 0.1178, 0.5046, 0.0288], ["Mg", "2a", 0, 0, 0], ["Ti", "2b", 0.5, 0, 0], ["Ti", "4e", 0.2507, 0.0053, 0.0186], ["O", "4e", 0.0151, 0.6968, 0.8038], ["O", "4e", 0.1314, 0.0609, 0.9896], ["O", "4e", 0.2357, 0.7423, 0.7554], ["O", "4e", 0.2648, 0.2459, 0.7437], ["O", "4e", 0.3759, 0.5432, 0.4983], ["O", "4e", 0.4899, 0.2549, 0.7551]], "relaxed_in": "r²SCAN", "starting_structure": "a calculated one from the Materials Project"}, "ground_state": {"method": "r²SCAN", "program": "dft", "energy_above_hull_meV_per_atom": 21, "band_gap_eV": 2.26, "magnetic_order": "none"}, "notes_on_the_results": {"notes": ["The gap with spin–orbit coupling is HSE06's, less the 0.01 eV that the coupling takes from the gap in r²SCAN on this structure."]}, "run_times": {"this_property": ["HSE06 single point with band energies (40 atoms, 18 k-points, bands at 7 k-points): 58 s on 16 vCPUs (AMD EPYC).", "r²SCAN+SOC single point with band energies (40 atoms, 18 k-points, with a search for the band edges over many further k-points): 87 s on 16 vCPUs (Intel Xeon).", "Together these used 39 vCPU-minutes.", "Of these, the runs added for a study of the band edges with spin–orbit coupling (methods run: r²SCAN+SOC) used 23 vCPU-minutes.", "A calculation may also rest on runs that weren't added for it."]}}